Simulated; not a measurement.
{"material": "amorphous Zr₅₃La₂₄Hf₂₃ oxide", "family": "amorphous high-κ oxides", "design": {"base": "Zr", "second": "Hf", "second_percent": 23, "third": "La", "third_percent": 24, "fourth": null, "fourth_percent": 0, "nitrogen": 0}, "nominal_atomic_percent": {"Hf": 7.99, "La": 8.33, "O": 65.28, "Zr": 18.4}, "method": "One cell of this glass, which learned potentials quenched from the melt and DFT then relaxed. One cell's values scatter about the glass's. Springs kept the hot anions from pairing. So fast a quench leaves more disorder than a real glass has, and the composition may really crystallise or unmix. VASP then calculated the cells in r²SCAN+rVV10 at one k-point, without spin. A cell counts as relaxed if no force is over 0.15 eV/Å. A learned potential proposes how the ions follow a strain or a field, and directions in which it slides are pinned. That can leave one cell's modulus a fifth too high. The moduli are Voigt's averages, an upper bound. Neighbours are counted within 1.32 times the cation's usual distance to its three nearest anions, and their means are over the cations. The mean bond length averages each kind of bond's median. The formation energy is from the elements' crystals and molecules, whose runs had their own cutoff and k-meshes, with no correction. The electrons' responses are plain r²SCAN's. The spectrum is of independent electrons on a finer mesh, with the empty bands raised by HSE06's shift. Tauc's line is fitted where α is 30,000 to 200,000 per cm, and no gap is given where it ends well below the cells' lowest transitions. The index is at 633 nm, from ε∞ in a finite field, with that spectrum's dispersion.", "check_against_measurements": {"summary": "Against measurements on dense films and bulk glasses of oxides and oxynitrides, this method's mean error, and its root-mean-square error in a change, were: density 1% low and 5% (45 cases); Young's modulus 18% low and 21% (29 cases); index 1% high and 3% (34 cases); dielectric constant κ 3% low and 37% (76 cases); Tauc gap 13% low and 23% (31 cases, and 1 with no value). Over amorphous materials of all sorts, they were 1% high and 2% for 50 bond lengths, and 1% high and 13% for 53 coordination numbers. No formation energy or thermal conductivity was compared.", "properties": {"density": {"bar": "met", "least_change_taken_as_resolved": "12%"}, "Young's modulus": {"bar": "missed, with an error in a change of 21% (23% among films), against a bar of 11% and 64% for predicting no change", "least_change_taken_as_resolved": "26%"}, "refractive index": {"bar": "missed, with an error in a change of 4.1% among films, against a bar of 3.5% and 19% for predicting no change", "least_change_taken_as_resolved": "7%"}, "dielectric constant κ": {"bar": "missed, with an error in a change of 37% (45% among films), against a bar of 15% and 90% for predicting no change", "least_change_taken_as_resolved": "57%"}, "Tauc gap": {"bar": "missed, with an error in a change of 23%, against a bar of 9% and 39% for predicting no change", "least_change_taken_as_resolved": "26%"}, "mean bond length": {"bar": "missed, with an error in a change of 2.7% among films, against a bar of 2% and 22% for predicting no change", "least_change_taken_as_resolved": "4%"}, "mean coordination number": {"bar": "missed, with an error in a change of 13% (15% among films), against a bar of 10% and 69% for predicting no change", "least_change_taken_as_resolved": "17%"}}}, "known_limit": "In the comparison with measurements, five of nine films with much La or Zr had a calculated κ of 1.6 to 1.8 times the measured one, though two of LaLuO₃ had a third too little. So a rise in κ that comes from adding either may not be real.", "atoms_in_the_cell": {"Hf": 8, "La": 8, "O": 64, "Zr": 18}, "density_g_per_cm3": 6.449, "youngs_modulus_gpa": 131.075, "mean_coordination": 6.529, "mean_bond_length_angstrom": 2.227, "formation_energy_ev_per_atom": -3.724, "static_dielectric_constant": 20.252, "refractive_index": 2.102, "tauc_gap_ev": 5.362, "bulk_modulus_gpa": 120.404, "shear_modulus_gpa": 49.704, "electronic_dielectric_constant": 4.281, "hse06_gap_between_levels_at_gamma_ev": 5.117, "failures": [], "structure_from_the_learned_potential": {"cubic_cell_side_angstrom": 11.021, "positions_angstrom": {"Hf": [[3.239, 2.588, 2.813], [6.618, 9.132, 2.248], [5.523, 6.42, 8.594], [3.059, 1.97, 6.838], [10.446, 8.815, 6.597], [9.561, 0.381, 1.418], [10.835, 9.323, 9.769], [7.378, 9.039, 7.61]], "La": [[6.003, 7.379, 5.089], [9.103, 5.564, 9.018], [10.011, 6.633, 1.913], [3.098, 9.149, 7.351], [10.313, 1.823, 7.962], [4.878, 5.917, 1.67], [4.142, 3.303, 10.116], [7.903, 0.719, 4.735]], "O": [[2.618, 1.923, 8.92], [11.017, 2.215, 10.31], [0.542, 4.693, 2.276], [7.339, 7.304, 8.984], [9.937, 1.998, 4.903], [6.149, 8.12, 0.356], [9.662, 7.389, 10.542], [2.608, 3.985, 6.867], [1.959, 4.901, 10.658], [4.431, 10.609, 8.647], [5.438, 10.396, 1.22], [6.753, 9.927, 9.498], [10.881, 4.127, 8.202], [9.132, 4.326, 3.192], [4.55, 1.022, 3.046], [0.81, 8.798, 8.032], [3.694, 2.761, 4.949], [2.497, 9.822, 3.171], [5.582, 1.446, 10.424], [6.148, 9.849, 4.206], [0.456, 0.055, 9.02], [6.954, 2.953, 5.355], [3.678, 8.514, 5.114], [8.193, 5.024, 6.752], [2.206, 2.348, 0.896], [5.039, 2.38, 7.745], [1.134, 9.572, 5.522], [7.889, 6.266, 4.146], [1.067, 7.686, 2.437], [9.27, 9.147, 8.41], [2.212, 6.502, 8.192], [1.391, 1.963, 3.646], [6.655, 4.721, 9.039], [10.911, 4.758, 5.323], [8.018, 1.719, 0.463], [7.762, 2.161, 8.114], [4.461, 5.658, 10.214], [4.118, 7.971, 9.24], [9.848, 10.718, 6.103], [4.773, 3.04, 1.396], [9.73, 4.676, 0.222], [9.182, 10.171, 10.839], [10.395, 6.664, 7.267], [7.226, 2.465, 2.815], [3.667, 0.171, 5.958], [0.485, 10.548, 0.657], [10.257, 10.831, 3.219], [10.707, 7.603, 4.809], [5.62, 8.096, 7.241], [3.478, 7.906, 0.743], [3.19, 4.56, 3.133], [8.354, 8.081, 6.124], [1.138, 8.086, 10.689], [3.004, 10.479, 10.99], [6.914, 10.822, 6.875], [5.162, 5.355, 6.85], [1.169, 1.432, 6.49], [10.212, 2.344, 1.863], [2.219, 6.23, 5.323], [7.729, 10.954, 2.339], [5.401, 5.263, 4.152], [5.38, 7.722, 2.91], [8.348, 8.272, 1.707], [7.014, 4.86, 1.697]], "Zr": [[10.896, 3.414, 3.763], [0.346, 0.416, 4.785], [1.045, 5.288, 7.09], [6.076, 1.336, 1.423], [2.593, 6.749, 10.116], [3.662, 4.758, 5.162], [8.479, 3.451, 1.295], [7.999, 8.525, 10.623], [1.708, 7.989, 4.328], [6.696, 3.67, 7.251], [4.174, 10.387, 4.241], [1.986, 9.183, 1.292], [7.127, 4.278, 3.815], [1.628, 0.935, 10.399], [6.144, 0.784, 8.56], [0.616, 3.721, 0.516], [4.762, 9.521, 10.444], [9.356, 6.133, 5.51]]}}, "structure_relaxed_by_dft": {"cubic_cell_side_angstrom": 11.025, "positions_angstrom": {"Hf": [[3.243, 2.593, 2.814], [6.624, 9.142, 2.248], [5.529, 6.421, 8.592], [3.058, 1.969, 6.845], [10.445, 8.826, 6.605], [9.566, 0.388, 1.405], [10.843, 9.311, 9.771], [7.382, 9.042, 7.615]], "La": [[6.006, 7.386, 5.082], [9.092, 5.561, 9.02], [9.989, 6.627, 1.927], [3.102, 9.145, 7.359], [10.332, 1.822, 7.962], [4.89, 5.9, 1.683], [4.136, 3.296, 10.126], [7.923, 0.719, 4.743]], "O": [[2.602, 1.926, 8.926], [11.0, 2.188, 10.337], [0.565, 4.674, 2.266], [7.339, 7.314, 8.988], [9.954, 2.004, 4.91], [6.166, 8.144, 0.363], [9.675, 7.396, 10.527], [2.593, 3.984, 6.865], [1.964, 4.899, 10.646], [4.425, 10.619, 8.656], [5.413, 10.397, 1.244], [6.754, 9.936, 9.491], [10.882, 4.138, 8.217], [9.154, 4.344, 3.189], [4.537, 1.023, 3.049], [0.813, 8.797, 8.037], [3.695, 2.758, 4.956], [2.487, 9.812, 3.178], [5.586, 1.427, 10.442], [6.157, 9.841, 4.212], [0.47, 0.045, 9.021], [6.952, 2.947, 5.349], [3.679, 8.518, 5.122], [8.177, 5.032, 6.735], [2.218, 2.354, 0.889], [5.027, 2.382, 7.759], [1.123, 9.578, 5.53], [7.914, 6.289, 4.127], [1.038, 7.695, 2.443], [9.272, 9.158, 8.417], [2.236, 6.513, 8.194], [1.399, 1.96, 3.642], [6.668, 4.733, 9.026], [10.911, 4.761, 5.33], [8.028, 1.715, 0.463], [7.765, 2.164, 8.106], [4.478, 5.655, 10.219], [4.136, 7.974, 9.25], [9.845, 10.729, 6.105], [4.779, 3.055, 1.404], [9.737, 4.684, 0.221], [9.182, 10.182, 10.832], [10.394, 6.676, 7.281], [7.235, 2.48, 2.807], [3.664, 0.176, 5.957], [0.473, 10.538, 0.655], [10.246, 10.855, 3.218], [10.713, 7.607, 4.822], [5.628, 8.089, 7.244], [3.484, 7.903, 0.745], [3.195, 4.565, 3.151], [8.359, 8.092, 6.121], [1.149, 8.081, 10.69], [2.995, 10.471, 10.995], [6.919, 10.83, 6.878], [5.155, 5.345, 6.851], [1.17, 1.432, 6.482], [10.211, 2.346, 1.87], [2.216, 6.238, 5.333], [7.719, 10.969, 2.328], [5.418, 5.26, 4.152], [5.376, 7.73, 2.904], [8.366, 8.288, 1.704], [7.035, 4.881, 1.707]], "Zr": [[10.91, 3.419, 3.763], [0.354, 0.416, 4.782], [1.047, 5.307, 7.099], [6.072, 1.334, 1.431], [2.608, 6.747, 10.127], [3.666, 4.758, 5.177], [8.485, 3.449, 1.297], [8.013, 8.536, 10.62], [1.696, 7.99, 4.332], [6.688, 3.664, 7.245], [4.178, 10.383, 4.244], [1.979, 9.173, 1.293], [7.149, 4.291, 3.821], [1.626, 0.921, 10.413], [6.147, 0.782, 8.557], [0.613, 3.722, 0.497], [4.766, 9.53, 10.458], [9.358, 6.141, 5.519]]}}, "run_times": ["melt and quench on the learned potential PET-MAD-S 1.6 (with VASP's single points, to correct its pressure), 6 runs (98 atoms): 8,192 to 9,173 s each on 4 vCPUs (AMD EPYC).", "r²SCAN+rVV10 relaxation in VASP, 6 runs (98 atoms): 389 to 1,915 s each on 16 vCPUs (AMD EPYC).", "r²SCAN response to a field in VASP, 4 runs (98 atoms): 1,600 to 3,733 s each on 16 vCPUs (AMD EPYC, Intel Xeon).", "r²SCAN+rVV10 force constants in VASP, 4 runs (98 atoms): 953 to 1,155 s each on 16 vCPUs (AMD EPYC).", "r²SCAN+rVV10 elastic constants in VASP, 6 runs (98 atoms): 1,165 to 2,178 s each on 16 vCPUs (AMD EPYC, Intel Xeon).", "HSE06 levels in VASP, 4 runs (98 atoms): 415 to 543 s each on 16 vCPUs (AMD EPYC).", "r²SCAN optical spectrum in VASP, 4 runs (98 atoms): 820 to 1,617 s each on 16 vCPUs (AMD EPYC, Intel Xeon)."]}